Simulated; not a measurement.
{"formula": "Au6Zn2In", "space_group": "C2/m", "property": "Bader charges", "method": {"name": "r²SCAN, with Bader's analysis of the density", "program": "our DFT code", "known_error": "In our tests on over 100 crystals, our DFT code's and VASP's mean charges of an element differed by 0.01 e in the median, and by about 0.3 e at most, in perchlorates, where our DFT code's match a calculation with all the electrons."}, "notes": ["Sites are numbered by element in the order of the structure's list, and are given only where an element's atoms differ by 0.05 e or more.", "A Bader charge is not an oxidation state: in a salt it's usually smaller, and in an alloy it also counts how the atoms share the space.", "Our own script averages the atoms' charges, and gives any maximum of the density on a bond between two like atoms of a non-metal or metalloid to those atoms.", "Electrons between the atoms, as in an electride, count as an atom's unless the density has a maximum there.", "The values leave out spin–orbit coupling."], "structure": {"cell": {"a": 11.937, "b": 4.315, "c": 8.025, "beta": 123.52}, "sites": [["Au", "4i", 0.0746, 0, 0.4134], ["Au", "4i", 0.2729, 0, 0.3424], ["Au", "4i", 0.4242, 0, 0.1576], ["Zn", "4i", 0.201, 0, 0.8163], ["In", "2a", 0, 0, 0]], "relaxed_in": "r²SCAN", "starting_structure": "a calculated one from the Alexandria database"}, "values": {"mean_charges_e": {"Au": -0.36, "Zn": 0.65, "In": 0.87}, "charges_of_unlike_sites_e": {"Au1": -0.25, "Au2": -0.31, "Au3": -0.53}, "mean_basin_volumes_Å3": {"Au": 21.7, "Zn": 12.2, "In": 17.5}}, "ground_state": {"method": "r²SCAN", "program": "our DFT code", "energy_above_hull_meV_per_atom": 81, "magnetic_order": "none"}, "run_times": {"this_property": ["Our DFT code, r²SCAN single point with Bader charges (9 atoms, 540 k-points): 33 s on 16 vCPUs (Intel Xeon)."]}}